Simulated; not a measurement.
{"formula": "Nb2NiS6", "space_group": "C2/m", "property": "plasma frequency and Fermi velocity", "method": {"name": "r²SCAN+rVV10", "program": "The DFT code and BoltzTraP2 26.3.1", "known_error": "In our tests on 28 metals, its plasma frequencies missed the measured ones by 13% in the median and were mostly too high, most of all in the magnets Fe and FeSn, at 1.7 and 2.6 times the measured."}, "notes": ["BoltzTraP2 interpolated the bands from 908 irreducible k-points. The sums over the Fermi surface are at 300 K, without spin–orbit coupling. The plasma frequency is Drude's, unscreened. All electrons are taken to have one mean free path λ, which isn't calculated. Correlations that make electrons heavier are left out."], "structure": {"cell": {"a": 11.901, "b": 3.283, "c": 9.881, "beta": 117.76}, "sites": [["Ni", "2a", 0, 0, 0], ["Nb", "4i", 0.3178, 0, 0.7115], ["S", "4i", 0.0065, 0, 0.2256], ["S", "4i", 0.2071, 0, 0.1171], ["S", "4i", 0.3418, 0, 0.4619]], "relaxed_in": "r²SCAN+rVV10", "starting_structure": "a calculated one from the Open Quantum Materials Database"}, "values": {"plasma_frequency_eV": 1.85, "rms_fermi_velocity_1e5_m_per_s": 3.74, "resistivity_times_mean_free_path_1e-16_ohm_m2": 57.7, "lowest_plasma_frequency_eV": 0.23, "highest_plasma_frequency_eV": 2.97, "resistivity_times_mean_free_path_along_best_axis_1e-16_ohm_m2": 23.1, "resistivity_times_mean_free_path_along_worst_axis_1e-16_ohm_m2": null}, "ground_state": {"method": "r²SCAN+rVV10", "program": "dft", "energy_above_hull_meV_per_atom": 14, "magnetic_order": "none"}, "notes_on_the_results": {"notes": ["The plasma frequency is 2.97 eV along b, 1.18 at 9° from the normal to the ab plane and 0.23 at 9° from a, with a root mean square of 1.85. On their own k-mesh, these sums have 0.18 states per eV and atom at the Fermi level.", "The resistivity times λ is 23.1 × 10⁻¹⁶ Ω m² along b, 122 at 10° from the normal to the ab plane and 2200 at 10° from a, with a harmonic mean of 57.7. A product of over 999 isn't given as a value, since it is only rough, and the k-mesh's noise can make it far too low."]}, "run_times": {"this_property": ["r²SCAN+rVV10 single point with band energies, 5 runs (9 atoms, 288 k-points): from 8 s (bands at 125 k-points) to 17 s (bands at 908 k-points) on 16 vCPUs (AMD EPYC), summing to 56 s.", "BoltzTraP2, band interpolation and Boltzmann transport, 3 runs (9 atoms, 3 bands): from 2 s (125 irreducible k-points) to 5 s (908 irreducible k-points) on 4 vCPUs (AMD EPYC), summing to 9 s.", "Together these used 16 vCPU-minutes."]}}